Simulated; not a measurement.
{"formula": "SrWO2N", "space_group": "P1", "property": "electric field gradients and quadrupole couplings", "method": {"name": "r²SCAN", "program": "dft", "known_error": "In our tests on 74 crystals, 83 quadrupole couplings of various elements lay typically 10% from the measured ones, and within 25% four times in five, though small ones can be far off."}, "notes": ["The gradients are for atoms at rest. Vzz is the tensor's principal value of largest size. A coupling is the size of eQVzz/h, for the isotope's tabulated quadrupole moment Q (Stone, IAEA, INDC(NDS)-0833, 2021). A site's number counts its element's sites in the structure's order.", "Spin–orbit coupling is left out, which can move the gradients at and beside W. In our tests it moved some heavy elements' by next to nothing, and Bi's in Bi₂Se₃ by over half.", "We haven't compared a gradient at W1, W2, W3, W4, W5 and W6 with measurement, so the known error doesn't cover it."], "caution": "Some of these results are doubtful; see the notes after them.", "structure": {"cell": {"a": 5.631, "b": 8.879, "c": 8.905, "alpha": 66.46, "beta": 71.57, "gamma": 71.57}, "sites": [["Sr", "1a", 0, 0, 0], ["Sr", "1a", 0.1541, 0.5093, 0.1663], ["Sr", "1a", 0.3224, 0.0018, 0.3361], ["Sr", "1a", 0.4928, 0.503, 0.5035], ["Sr", "1a", 0.6515, 0.9992, 0.6735], ["Sr", "1a", 0.8164, 0.5077, 0.8356], ["W", "1a", 0.0868, 0.2577, 0.5753], ["W", "1a", 0.2289, 0.7538, 0.7433], ["W", "1a", 0.4147, 0.2503, 0.9316], ["W", "1a", 0.5709, 0.7406, 0.1045], ["W", "1a", 0.7213, 0.262, 0.2521], ["W", "1a", 0.9169, 0.757, 0.4067], ["O", "1a", 0.0817, 0.249, 0.0884], ["O", "1a", 0.1553, 0.0036, 0.673], ["O", "1a", 0.2132, 0.2596, 0.7585], ["O", "1a", 0.3201, 0.5037, 0.8396], ["O", "1a", 0.4148, 0.7555, 0.9115], ["O", "1a", 0.4844, 0.0086, 0.9903], ["O", "1a", 0.5675, 0.7528, 0.5903], ["O", "1a", 0.7219, 0.2568, 0.746], ["O", "1a", 0.8227, 0.0034, 0.3434], ["O", "1a", 0.91, 0.2514, 0.4219], ["O", "1a", 0.9151, 0.7558, 0.9188], ["O", "1a", 0.9814, 0.5021, 0.5032], ["N", "1a", 0.0738, 0.7518, 0.5899], ["N", "1a", 0.2376, 0.7531, 0.2518], ["N", "1a", 0.4015, 0.256, 0.4227], ["N", "1a", 0.5757, 0.2499, 0.0836], ["N", "1a", 0.6566, 0.5031, 0.1705], ["N", "1a", 0.7363, 0.7584, 0.252]], "relaxed_in": "r²SCAN", "starting_structure": "a calculated one from the Open Quantum Materials Database"}, "values": {"sites": {"Sr1": {"Vzz_1e21_V_per_m2": 1.79, "asymmetry": 0.84, "isotope": "87Sr", "quadrupole_coupling_size_MHz": 13.2, "highest_NQR_line_MHz": 2.07}, "Sr2": {"Vzz_1e21_V_per_m2": 2.56, "asymmetry": 0.79, "isotope": "87Sr", "quadrupole_coupling_size_MHz": 18.9, "highest_NQR_line_MHz": 2.98}, "Sr3": {"Vzz_1e21_V_per_m2": 2.33, "asymmetry": 0.8, "isotope": "87Sr", "quadrupole_coupling_size_MHz": 17.2, "highest_NQR_line_MHz": 2.71}, "Sr4": {"Vzz_1e21_V_per_m2": 1.77, "asymmetry": 0.94, "isotope": "87Sr", "quadrupole_coupling_size_MHz": 13.0, "highest_NQR_line_MHz": 2.01}, "Sr5": {"Vzz_1e21_V_per_m2": 1.79, "asymmetry": 0.69, "isotope": "87Sr", "quadrupole_coupling_size_MHz": 13.2, "highest_NQR_line_MHz": 2.11}, "Sr6": {"Vzz_1e21_V_per_m2": 2.67, "asymmetry": 0.06, "isotope": "87Sr", "quadrupole_coupling_size_MHz": 19.7, "highest_NQR_line_MHz": 3.28}, "W1": {"Vzz_1e21_V_per_m2": -10.5, "asymmetry": 0.99}, "W2": {"Vzz_1e21_V_per_m2": -20.3, "asymmetry": 1.0}, "W3": {"Vzz_1e21_V_per_m2": 9.43, "asymmetry": 0.8}, "W4": {"Vzz_1e21_V_per_m2": -7.14, "asymmetry": 0.7}, "W5": {"Vzz_1e21_V_per_m2": -9.67, "asymmetry": 0.26}, "W6": {"Vzz_1e21_V_per_m2": -26.6, "asymmetry": 0.54}, "O1": {"Vzz_1e21_V_per_m2": 3.11, "asymmetry": 0.71, "isotope": "17O", "quadrupole_coupling_size_MHz": 1.93, "highest_NQR_line_MHz": 0.535}, "O2": {"Vzz_1e21_V_per_m2": 4.47, "asymmetry": 0.15, "isotope": "17O", "quadrupole_coupling_size_MHz": 2.77, "highest_NQR_line_MHz": 0.827}, "O3": {"Vzz_1e21_V_per_m2": 3.43, "asymmetry": 0.46, "isotope": "17O", "quadrupole_coupling_size_MHz": 2.12, "highest_NQR_line_MHz": 0.613}, "O4": {"Vzz_1e21_V_per_m2": 4.21, "asymmetry": 0.62, "isotope": "17O", "quadrupole_coupling_size_MHz": 2.61, "highest_NQR_line_MHz": 0.735}, "O5": {"Vzz_1e21_V_per_m2": 3.07, "asymmetry": 0.16, "isotope": "17O", "quadrupole_coupling_size_MHz": 1.9, "highest_NQR_line_MHz": 0.568}, "O6": {"Vzz_1e21_V_per_m2": 3.64, "asymmetry": 0.51, "isotope": "17O", "quadrupole_coupling_size_MHz": 2.25, "highest_NQR_line_MHz": 0.646}, "O7": {"Vzz_1e21_V_per_m2": -3.56, "asymmetry": 0.79, "isotope": "17O", "quadrupole_coupling_size_MHz": 2.2, "highest_NQR_line_MHz": 0.603}, "O8": {"Vzz_1e21_V_per_m2": 3.35, "asymmetry": 0.63, "isotope": "17O", "quadrupole_coupling_size_MHz": 2.08, "highest_NQR_line_MHz": 0.584}, "O9": {"Vzz_1e21_V_per_m2": 3.62, "asymmetry": 0.17, "isotope": "17O", "quadrupole_coupling_size_MHz": 2.24, "highest_NQR_line_MHz": 0.669}, "O10": {"Vzz_1e21_V_per_m2": 3.02, "asymmetry": 0.64, "isotope": "17O", "quadrupole_coupling_size_MHz": 1.87, "highest_NQR_line_MHz": 0.525}, "O11": {"Vzz_1e21_V_per_m2": 3.33, "asymmetry": 0.86, "isotope": "17O", "quadrupole_coupling_size_MHz": 2.06, "highest_NQR_line_MHz": 0.558}, "O12": {"Vzz_1e21_V_per_m2": 3.54, "asymmetry": 0.32, "isotope": "17O", "quadrupole_coupling_size_MHz": 2.19, "highest_NQR_line_MHz": 0.645}, "N1": {"Vzz_1e21_V_per_m2": -3.3, "asymmetry": 0.38, "Vzz_axis": "towards a neighbouring W", "isotope": "14N", "quadrupole_coupling_size_MHz": 1.63, "highest_NQR_line_MHz": 1.38}, "N2": {"Vzz_1e21_V_per_m2": -2.47, "asymmetry": 0.38, "Vzz_axis": "towards a neighbouring W", "isotope": "14N", "quadrupole_coupling_size_MHz": 1.22, "highest_NQR_line_MHz": 1.03}, "N3": {"Vzz_1e21_V_per_m2": -2.89, "asymmetry": 0.01, "Vzz_axis": "towards a neighbouring W", "isotope": "14N", "quadrupole_coupling_size_MHz": 1.43, "highest_NQR_line_MHz": 1.07}, "N4": {"Vzz_1e21_V_per_m2": -2.78, "asymmetry": 0.02, "Vzz_axis": "towards a neighbouring W", "isotope": "14N", "quadrupole_coupling_size_MHz": 1.37, "highest_NQR_line_MHz": 1.04}, "N5": {"Vzz_1e21_V_per_m2": -3.03, "asymmetry": 0.13, "Vzz_axis": "towards a neighbouring W", "isotope": "14N", "quadrupole_coupling_size_MHz": 1.5, "highest_NQR_line_MHz": 1.17}, "N6": {"Vzz_1e21_V_per_m2": -2.83, "asymmetry": 0.44, "Vzz_axis": "towards a neighbouring W", "isotope": "14N", "quadrupole_coupling_size_MHz": 1.4, "highest_NQR_line_MHz": 1.2}}}, "ground_state": {"method": "r²SCAN", "program": "dft", "energy_above_hull_meV_per_atom": 12, "magnetic_order": "none"}, "notes_on_the_results": {"notes": ["By Löwdin's projections, N1's p orbital along the axis of Vzz holds 1.44 electrons, and the two across it 1.35 each on average; N3's p orbital along the axis of Vzz holds 1.41 electrons, and the two across it 1.35 each on average; N5's p orbital along the axis of Vzz holds 1.41 electrons, and the two across it 1.35 each on average. These counts move charge from anions to cations, so they compare only between sites with like neighbours, and to about 0.03 electron. In our tests an imbalance of under 0.2 electron followed the gradient poorly.", "At Sr1, Sr2, Sr3, Sr4, Sr5, Sr6, W1, W2, W3, W4, W5, W6, O1, O2, O3, O4, O5, O6, O7, O8, O9, O10, O11 and O12, a coarser mesh of k-points may change the gradient by up to a quarter, or by 0.04 × 10²¹ V/m² where it is small.", "Where the asymmetry is near 1, Vzz's sign and axis say little.", "The remaining notes are on the crystal's structure and ground state.", "Another structure of this formula, one from our own calculations in space group Pmma, lies 8 meV per atom below the crystal."]}, "run_times": {"this_property": ["r²SCAN single point with electric field gradients, 2 runs (30 atoms): 50 s (160 k-points) and 82 s (288 k-points) on 16 vCPUs (AMD EPYC).", "r²SCAN single point (30 atoms, 270 k-points): 2.3 min on 16 vCPUs (AMD EPYC).", "Together these used 71 vCPU-minutes."]}}